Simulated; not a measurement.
{"formula": "Ca3Mn3N5", "space_group": "P-1", "property": "effective masses", "method": {"name": "r²SCAN without spin–orbit coupling or phonons, as the bare bands' conductivity masses, averaged over each edge's carriers at 300 K", "program": "The DFT code and BoltzTraP2 26.3.1", "known_error": "We have no test on magnets or on bands as narrow as its electrons' and holes', whose masses depend strongly on the functional, and whose real carriers often hop as small polarons."}, "notes": ["A carrier's mass is the harmonic mean over directions.", "The distance to the next band is the least at one k-point, among the states within 0.1 eV of the edge.", "The moments are held in their order, which a real crystal may have lost at 300 K. Another order, even of nearly the same energy, can halve or double a heavy mass.", "The remaining notes are on the crystal's structure and ground state.", "r²SCAN can choose the wrong magnetic order, or give one to a crystal that really has none."], "caution": "Some of these results are doubtful; see the notes after them.", "values": {"electron_mass_mₑ": 3.5, "electron_masses_by_direction_mₑ": {"at 12° from a": 2.7, "at 12° from [1−11]": 3.1, "at 13° from [111]": 5.7}, "electron_density_of_states_mass_mₑ": 4.4, "effective_density_of_conduction_states_at_300_K_per_cm3": 2.3e+20, "distance_to_the_next_conduction_band_of_its_spin_eV": 0.06, "hole_mass_mₑ": 4.4, "hole_masses_by_direction_mₑ": {"at 17° from [011]": 3.3, "at 10° from [01−1]": 5.0, "at 2° from a": 5.4}, "hole_density_of_states_mass_mₑ": 4.4, "effective_density_of_valence_states_at_300_K_per_cm3": 2.3e+20, "distance_to_the_next_valence_band_of_its_spin_eV": 0.01}, "structure": {"cell": {"a": 5.728, "b": 6.802, "c": 8.322, "alpha": 106.87, "beta": 106.35, "gamma": 93.78}, "sites": [["Ca", "2i", 0.1457, 0.1793, 0.2002], ["Ca", "2i", 0.1651, 0.3735, 0.8798], ["Ca", "2i", 0.3047, 0.9062, 0.5935], ["Mn", "2i", 0.2042, 0.4521, 0.5691], ["Mn", "2i", 0.3839, 0.6374, 0.2783], ["Mn", "2i", 0.4022, 0.8206, 0.9699], ["N", "2i", 0.1085, 0.553, 0.373], ["N", "2i", 0.2085, 0.7251, 0.0734], ["N", "2i", 0.279, 0.0278, 0.8917], ["N", "2i", 0.3371, 0.2019, 0.5029], ["N", "2i", 0.4488, 0.6075, 0.7992]], "relaxed_in": "r²SCAN", "starting_structure": "a calculated one from the Materials Project"}, "ground_state": {"method": "r²SCAN", "program": "dft", "energy_above_hull_meV_per_atom": 47, "magnetic_order": "antiferromagnetic"}, "notes_on_the_results": {"notes": ["The gap of these bands, 0.25 eV, is well under HSE06's, 1.29, but HSE06 can overstate the gaps of such compounds, so either may be the nearer.", "The real crystal may be a metal, without these band edges.", "The magnetic cell is twice as large as the crystal's primitive cell. That folds the bands, so the next band can be the same one, brought from another wavevector.", "The remaining notes are on the crystal's structure and ground state.", "Calculated moments can open a gap as narrow as this crystal's in one that is really a metal, as r²SCAN's do in TaSe₂, though a real gap may also be wider."]}, "run_times": {"this_property": ["r²SCAN single point with band energies, 6 runs (44 atoms, 96 k-points, spin-polarised): from 56 s (bands at 1 k-point) to 5.2 min (bands at 320 k-points) on 16 vCPUs (AMD EPYC), summing to 20 min.", "BoltzTraP2, band interpolation and Boltzmann transport (44 atoms, 20 bands, 402 irreducible k-points): 11 s on 4 vCPUs (Intel Xeon).", "Together these used 5.4 vCPU-hours."]}}